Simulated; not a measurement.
{"formula": "TiVO4", "space_group": "P2/c", "property": "Bader charges", "method": {"name": "r²SCAN+U (U = 1.4 eV on Ti and 1 eV on V), with Bader's analysis of the density", "program": "our DFT code", "known_error": "In our tests on over 100 crystals, our DFT code's and VASP's mean charges of an element differed by 0.01 e in the median, and by about 0.3 e at most, in perchlorates, where our DFT code's match a calculation with all the electrons."}, "notes": ["A Bader charge is not an oxidation state: in a salt it's usually smaller, and in an alloy it also counts how the atoms share the space.", "Our own script averages the atoms' charges, and gives any maximum of the density on a bond between two like atoms of a non-metal or metalloid to those atoms.", "The remaining notes are on the crystal's structure and ground state.", "r²SCAN+U can choose the wrong magnetic order, or give one to a crystal that really has none.", "A U can give moments to a compound with one d electron that really has none, as it does the metal SrVO₃, and VO₂, whose ions really pair."], "values": {"mean_charges_e": {"Ti": 2.4, "V": 2.25, "O": -1.16}, "mean_basin_volumes_Å3": {"Ti": 6.9, "V": 6.8, "O": 11.6}}, "structure": {"cell": {"a": 4.512, "b": 5.415, "c": 4.928, "beta": 90.9}, "sites": [["Ti", "2e", 0, 0.1732, 0.25], ["V", "2f", 0.5, 0.6652, 0.25], ["O", "4g", 0.2287, 0.127, 0.5864], ["O", "4g", 0.2758, 0.379, 0.0831]], "relaxed_in": "r²SCAN+U (U = 1.4 eV on Ti and 1 eV on V)", "starting_structure": "a calculated one from the Alexandria database"}, "ground_state": {"method": "r²SCAN+U", "program": "our DFT code", "energy_above_hull_meV_per_atom": 30, "magnetic_order": "ferromagnetic"}, "notes_on_the_results": {"notes": ["The remaining notes are on the crystal's structure and ground state.", "Another structure of this formula, one from Alexandria in space group C2/m, lies 25 meV per atom below the crystal.", "The gap depends on the magnetic order: on the k-points of the final runs in r²SCAN+U, an order with opposed spins at +2.4 meV per V has a gap about 0.4 eV wider than the given order's."]}, "run_times": {"this_property": ["Our DFT code, r²SCAN+U single point with Bader charges (12 atoms, 384 k-points, spin-polarised): 26 s on 16 vCPUs (AMD EPYC)."]}}